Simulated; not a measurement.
{"formula": "C20H18F4N2NiO6", "space_group": "P-1", "property": "magnetic ordering temperature, exchange couplings and magnons", "method": {"name": "r²SCAN+rVV10 fit to collinear orders' energies, with a classical Monte Carlo", "program": "The DFT code and UppASD 6.0.2", "known_error": "On insulators in our tests, it came within a quarter of the measured ordering temperature for 8 of 17, and was mostly too high."}, "notes": ["These values belong to the calculated collinear order, which may well not be the real one, and another order would have others.", "The couplings are from the energies of collinear orders, with the relaxed crystal held. 14 runs were made, in cells of up to 102 atoms. The k-meshes have 12 points.", "The Curie–Weiss temperature is much rougher than an ordering temperature, and can have the wrong sign where couplings compete.", "With the same couplings, quantum spins S would have mean-field and Curie–Weiss temperatures (S + 1)/S times as large as these classical ones.", "For Cr, Mn, Fe and Ni, r²SCAN's couplings are about 1.2 to 2.2 times too strong (judging by Alaei et al., arXiv:2504.15764). Classical spins order too low, which partly hides that in the temperature.", "The remaining notes are on the crystal's structure and ground state.", "Without a U, the gap in r²SCAN+rVV10 of a compound with moments on an open d shell can be several times too narrow.", "r²SCAN+rVV10 can choose the wrong magnetic order, or give one to a crystal that really has none."], "caution": "Some of these results are doubtful; see the notes after them.", "values": {"curie_temperature_K": null}, "structure": {"cell": {"a": 7.04, "b": 9.173, "c": 9.312, "alpha": 103.7, "beta": 100.35, "gamma": 115.22}, "sites": [["N", "2i", 0.1207, 0.1978, 0.9066], ["H", "2i", 0.0848, 0.3703, 0.0708], ["H", "2i", 0.1701, 0.0467, 0.7318], ["H", "2i", 0.2577, 0.6127, 0.9802], ["H", "2i", 0.3422, 0.167, 0.2233], ["H", "2i", 0.3481, 0.8718, 0.0381], ["H", "2i", 0.3403, 0.9183, 0.2337], ["H", "2i", 0.3356, 0.273, 0.6198], ["H", "2i", 0.3883, 0.565, 0.7477], ["H", "2i", 0.4146, 0.9584, 0.8088], ["Ni", "1a", 0, 0, 0], ["C", "2i", 0.056, 0.3892, 0.4054], ["C", "2i", 0.0911, 0.6699, 0.5141], ["C", "2i", 0.1201, 0.2723, 0.3062], ["C", "2i", 0.1449, 0.5613, 0.4209], ["C", "2i", 0.1443, 0.3539, 0.9723], ["C", "2i", 0.1909, 0.1734, 0.7827], ["C", "2i", 0.2395, 0.4889, 0.9197], ["C", "2i", 0.2852, 0.3006, 0.7215], ["C", "2i", 0.3121, 0.4625, 0.7919], ["C", "2i", 0.4048, 0.9737, 0.1496], ["O", "2i", 0.0271, 0.8344, 0.8222], ["O", "2i", 0.3083, 0.2919, 0.3586], ["O", "2i", 0.3274, 0.0887, 0.122], ["F", "2i", 0.1771, 0.8338, 0.5202], ["F", "2i", 0.2789, 0.6238, 0.3396]], "relaxed_in": "r²SCAN+rVV10", "starting_structure": "a measured one from the Crystallography Open Database"}, "ground_state": {"method": "r²SCAN+rVV10", "program": "dft", "energy_above_hull_meV_per_atom": 294, "magnetic_order": "ferromagnetic", "kind_of_order_is_decided_in_this_method": false}, "notes_on_the_results": {"notes": ["The fit is too poor for any of the figures below to be given as a value. Such a misfit comes from couplings of more than two spins, from orbitals that are filled differently in different orders, or from longer couplings than could be fitted.", "They are fitted to E = −Σ J e·e over pairs of unit vectors, so a positive J favours parallel spins. There are 4 couplings, out to 9.3 Å, which take in those of longer bonds. Of the couplings, 3 are too small to tell from none, and taken as none. The fit misses the energies by 0.03 meV per spin, where those energies span 0.16 meV per spin. The spins are Ni 2.0 μB, by the orders' net moments.", "The chief couplings in meV, each with the first atom's number of such neighbours: Ni–Ni −0.04 (2 at 7.04 Å).", "All of one atom's couplings add up to: Ni −0.08 meV.", "Cooled in UppASD, the model ends in a spiral or canted state, 0.08 meV per spin below this order. In that state the Ni–Ni pairs at 7.04 Å that are parallel in this order have a mean cosine of −1.00.", "In a classical Monte Carlo (UppASD) it is disordered even at a twenty-fifth of the 0.30 K of mean field, so no ordering temperature or magnons are given. Its couplings of over a twentieth of the strongest join the spins only into chains. The Curie–Weiss temperature is −0.30 K.", "The remaining notes are on the crystal's structure and ground state.", "The crystal's relaxation moved far from the starting structure.", "Its volume ends 7% smaller and its cell's a ends 11% shorter than in the measured structure from which it began. The calculation leaves out thermal and zero-point expansion.", "The magnetic order is undecided, since the lowest states are too close to rank with confidence. The spins lie 7.0 Å or more apart and hardly couple, so they would be paramagnetic at all but the lowest temperatures."]}, "run_times": {"this_property": ["r²SCAN+rVV10 single point, 14 runs (102 atoms, 12 k-points, spin-polarised): 18 to 30 s each on 16 vCPUs (AMD EPYC), summing to 5.6 min.", "UppASD, classical Heisenberg Monte Carlo temperature scan with the model's ground state (1 spin and 1 coupling per cell, supercells of some thousands of spins): 11 s on 16 vCPUs (AMD EPYC).", "Together these used 92 vCPU-minutes."]}}